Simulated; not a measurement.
{"formula": "BaAgIn3", "space_group": "I4mm", "property": "relaxed structure and formation energy", "method": {"name": "r²SCAN", "program": "dft", "known_error": "On alloys and other crystals with few anions or none in our tests, it missed measured formation enthalpies by 0.05 eV per atom and volumes by 1.5% on average. Its competing phases and elements may have used one too. Put on one zero, their energies agreed within 0.13 meV per atom in nine of ten, but about one magnetic run in fifty ended in another state."}, "notes": ["A learned potential took the relaxation's first steps, and DFT finished it. No distortion of lower symmetry was looked for, except any that an order of spins or orbitals brings, so the crystal may be unstable against one.", "The hull is built from a list of measured and predicted phases of these elements, in the same method. Most of those were relaxed by a learned potential and then loosely by DFT, which in a few left the potential's cell as it was.", "In our tests the cohesive energies of 22 transition metals missed by 0.4 eV per atom on average, and a compound carries its elements' errors in proportion.", "The states at the Fermi level are averaged over about 0.1 eV.", "A label such as In1 counts that element's sites, in the structure's order.", "The formation energy is relative to bcc Ba, fcc Ag and tetragonal In.", "Our list of phases has no other structure of this formula, so none was compared."], "values": {"formation_energy_eV_per_atom": -0.47, "energy_above_hull_meV_per_atom": 0, "cohesive_energy_eV_per_atom": 2.89, "band_gap_eV": 0.0, "states_at_fermi_level_per_eV_per_atom": 0.4, "unenhanced_sommerfeld_coefficient_mJ_per_K2_per_mol_of_atoms": 0.94, "density_g_per_cm3": 6.93, "volume_Å3_per_atom": 28.28, "magnetic_order": "none", "dimensions_of_bonding": 3, "is_polar": true, "nearest_neighbours_Å": {"Ag–In": 2.77, "Ba–In": 3.65}, "neighbours": {"Ba": "12 In (4 at 3.65, 4 at 3.82 and 4 at 3.96 Å) and 4 Ag at 3.69 Å", "Ag": "5 In (1 at 2.77 and 4 at 2.85 Å) and 4 Ba at 3.69 Å", "In1": "1 Ag at 2.77 Å, 4 In at 3.01 Å and 4 Ba at 3.65 Å", "In2": "2 Ag at 2.85 Å, 6 In (2 at 3.01 and 4 at 3.40 Å) and 4 Ba (2 at 3.82 and 2 at 3.96 Å) [distorted cuboctahedron]"}, "lowest_mixture_of_other_formulas": [{"formula": "BaIn4", "space_group": "I4/mmm", "share_of_atoms": 0.5, "formation_energy_eV_per_atom": -0.513, "structure_is_from": "the Materials Project"}, {"formula": "BaIn2", "space_group": "Imma", "share_of_atoms": 0.3, "formation_energy_eV_per_atom": -0.655, "structure_is_from": "the Materials Project"}, {"formula": "Ag", "share_of_atoms": 0.2}], "energy_above_that_mixture_meV_per_atom": -17}, "structure": {"cell": {"a": 4.81, "c": 12.221}, "sites": [["Ba", "2a", 0, 0, 0], ["Ag", "2a", 0, 0, 0.3822], ["In", "2a", 0, 0, 0.6091], ["In", "4b", 0, 0.5, 0.257]], "relaxed_in": "r²SCAN", "before_relaxation": {"source": "a calculated one from the Open Quantum Materials Database", "space_group": "I4mm", "cell": {"a": 4.857, "c": 12.307}, "sites": [["Ba", "2a", 0, 0, 0], ["Ag", "2a", 0, 0, 0.3806], ["In", "2a", 0, 0, 0.6069], ["In", "4b", 0, 0.5, 0.2563]]}}, "notes_on_the_results": {"notes": ["The relaxed crystal is itself among the listed phases, one from OQMD.", "No moments survive from a start with parallel spins."]}, "run_times": {"relaxation_and_ground_state": ["The learned potential PET-MAD, first guess at the structure, which DFT may not use (5 atoms): 11 s on 4 vCPUs (Intel Xeon).", "r²SCAN single point, 4 runs (5 atoms): from 9 s (75 k-points, spin-polarised) to 15 s (600 k-points) on 4 vCPUs (AMD EPYC), summing to 46 s.", "r²SCAN relaxation (5 atoms, 256 k-points, 5 steps): 16 s on 4 vCPUs (AMD EPYC).", "r²SCAN single point with band energies (5 atoms, 400 k-points, bands at 153 k-points): 42 s on 4 vCPUs (AMD EPYC).", "Together these used 7.7 vCPU-minutes."]}}